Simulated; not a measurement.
{"formula": "CoNi2Pt", "space_group": "Pmm2", "property": "optical response and colour of a metal", "method": {"name": "r²SCAN", "program": "dft", "known_error": "In our tests on 21 metals, its reflectance near 633 nm missed the measured one by 4 percentage points in the median, but by 19 to 28 in copper, TiN and AuAl₂, and in an earlier test by 38 in VN."}, "notes": ["The spectrum is that of independent particles, without local fields or spin–orbit coupling. The free electrons' damping isn't calculated, but taken as 0.1 eV. The transitions between bands are smeared by 0.1 eV, and their lifetimes, which would smooth peaks and dips, are left out.", "A reflectance is a flat surface's at normal incidence, and the colour is that of its mirror reflection in daylight. They and ε are means over polarisations. The film is free-standing and has that mean ε, and the sunlight is AM1.5G. The sphere is far smaller than the wavelength, and a value for a range is a mean over photon energy.", "These are the figures of the magnetic order that is given, and can change much with that order. The plasma energy and colour can be far off if the moments are false.", "The lowest plasmon is taken as the first energy at which ε₁ rises through zero with an ε₂ under 2, or under 5 if that zero is sharp.", "The remaining notes are on the crystal's structure and ground state.", "r²SCAN puts the magnetic metals Cr, Fe and Co too low in energy beside many of their compounds, so one that has been made can seem unstable, most of all where that element is among its competing phases.", "r²SCAN can give a metal moments that are too large, or that the real one lacks, and can choose the wrong order."], "caution": "The crystal's structure or ground state is in some doubt; see the notes after the results.", "values": {"unscreened_plasma_energy_of_free_electrons_eV": 6.14, "least_unscreened_plasma_energy_over_polarisations_eV": 5.71, "polarisation_of_plasmon_and_onset": "along a", "lowest_plasmon_eV": null, "interband_onset_eV": null, "reflectance_percent": {"450 nm": 67, "550 nm": 68, "633 nm": 68, "650 nm": 68}, "permittivity_at_633_nm": {"ε1": -13, "ε2": 27}, "interband_ε2": {"0.5 eV": 85, "0.75 eV": 63, "1 eV": 44, "1.25 eV": 40, "1.5 eV": 32, "2 eV": 26, "3 eV": 13, "5 eV": 5.4}, "plasmonic_quality_−ε1/ε2_at_633_nm": 0.46, "colour_CIELAB": {"L*": 86, "a*": 1, "b*": 1, "C*": 1}, "sunlight_absorbed_by_an_opaque_piece_percent": 29, "daylight_through_a_10_nm_film_percent": 17, "width_of_hyperbolic_range_eV": 0.0, "absorption_of_a_small_sphere_in_water_um2_per_um3": {"400 to 700 nm": 12, "700 to 1350 nm": 3.4}, "mean_interband_ε2_from_800_to_2500_nm": 51}, "structure": {"cell": {"a": 2.602, "b": 3.587, "c": 5.133}, "sites": [["Co", "1a", 0, 0, 0], ["Ni", "1a", 0, 0, 0.4663], ["Ni", "1d", 0.5, 0.5, 0.2338], ["Pt", "1d", 0.5, 0.5, 0.7339]], "relaxed_in": "r²SCAN", "starting_structure": "a calculated one from the Alexandria database"}, "ground_state": {"method": "r²SCAN", "program": "dft", "energy_above_hull_meV_per_atom": 42, "magnetic_order": "ferromagnetic"}, "notes_on_the_results": {"notes": ["The free electrons' plasma energy is 6.14 eV (6.7 along a, 5.7 along b and 6.0 along c). The plasmon is given for light polarised along a, where the crystal conducts best. That polarisation's ε₁ first rises through zero at 9.61 eV, but with an ε₂ of 2.6 that is too damped to count as a plasmon. With such a loss a zero counts only if its width is under a fifth of its energy, and this one's width is 6.57 eV. That polarisation has no plasmon up to 24 eV.", "For light polarised along a, the ε₂ of the transitions between bands is already over 1 at 0.3 eV, the lowest energy that is looked at, so no onset is given.", "At 633 nm, depending on the polarisation, it reflects 67% along a, 68% along b and 70% along c, a contrast of 2 points by the unrounded values.", "The absorption of a small sphere of it in water has no strong, clear peak between 0.5 and 5 eV, but rises to 96 μm² per μm³ by 5 eV. The sphere's plasmon needs ε₁ near −3.5 and a small ε₂.", "The remaining notes are on the crystal's structure and ground state.", "Another structure of this formula, one from Alexandria in space group I-4m2, lies 24 meV per atom below the crystal."]}, "run_times": {"this_property": ["r²SCAN single point with independent-particle optics (4 atoms, 4,212 k-points, 2,106-point k-mesh for the optics, 77 bands, k·p interpolation between the k-points, spin-polarised): 2.5 min on 16 vCPUs (Intel Xeon)."]}}